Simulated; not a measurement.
{"material": "monolayer GaTe on TiN(110)", "family": "contacts to monolayer semiconductors", "design": {"channel": "GaTe", "contact": "TiN", "face": "(110)"}, "system": "monolayer GaTe on TiN(110)", "channel": "GaTe", "contact": "TiN", "contact_structure": "rock salt", "contact_face": "(110)", "method": "One unstrained sheet on a slab of the contact, relaxed in r²SCAN+rVV10 by our DFT code, with 0.1 eV of Gaussian smearing, from a structure that the learned potential PET-MAD had chosen and relaxed. The free sheet's HSE06 band edges, with spin–orbit shifts from r²SCAN in VASP, are placed by the electrostatic potential at the sheet's innermost atoms. The values are the cells' weighted mean.", "check_against_measurements": {"summary": "Against published spectra of 18 monolayers on clean conductors (such as those of Bruix et al.), hole barriers were 0.20 eV off (root mean square, and 0.64 at worst), and the change from one channel to another 0.13 eV off, while three monolayer transistors' electron barriers (Xing et al. and Liu et al.) were 0.16 to 0.63 eV under the calculated ones. The change from one contact to another is much less sure: in those spectra it was 0.23 eV off, no better than predicting no change (0.20), and in devices, mostly of thicker flakes that were calculated as one sheet, it was 0.34 eV off against 0.42, a gain that rests on one laboratory's series, with only 5 of 14 large calculated changes measured at half their size or more. One more measured contact gave no result, as its relaxation didn't settle. A later comparison, with one spectrum each of MoSSe, WSSe, PtTe₂, phosphorene, arsenene and PbI₂ (such as that of Sakano et al.), was worse: their hole barriers were 0.38 eV off (0.73 for phosphorene), and a change of channel 0.41 eV, against 0.73 for predicting none. Beyond those, only the dichalcogenides of Mo and W, PtSe₂, InSe and GaSe were compared. The other properties, the metallic compounds and most of the other contacts weren't.", "properties": {"electron barrier": {"bar": "missed, with an error of 0.23 eV in a change of contact in spectra, against 0.20 for predicting no change, though it met the bar in devices and, over all the spectra, for a change of channel", "least_change_taken_as_resolved": "0.45 eV"}, "hole barrier": {"bar": "missed, with an error of 0.23 eV in a change of contact in spectra, against 0.20 for predicting no change, though it met the bar in devices and, over all the spectra, for a change of channel", "least_change_taken_as_resolved": "0.45 eV"}}, "failed": {"a barrier's change between two contacts, against spectra": "an error in a change of 0.23 eV, against a bar of 0.40 and 0.20 for predicting no change, though it beat that against devices"}}, "limits": "This is an ideal, clean and static contact to an undoped sheet, unlike a metal that is evaporated straight onto one. The free sheet's edges are moved rigidly, which leaves out the contact's screening of the gap and the mixing of their states. Barriers read from transistors can be far lower. Only pure Fe, Co and Ni have spin, and no charge density wave is looked for, though a contact's free top layer can relax into one. The sheet can shift one thin slab's work function by up to about 0.3 eV.", "caution": "Some of these results are doubtful; see the notes after them.", "definitions": "The electron barrier is the sheet's conduction edge less the Fermi level, and the hole barrier the Fermi level less its valence edge. The spacing is between the two facing planes of atoms. The work of separation parts the two without letting either relax.", "free_sheet": {"structure": "GaSe type", "lattice_A": [4.064, 4.064], "ionisation_energy_eV": 5.626, "electron_affinity_eV": 3.504}, "values": {"electron_barrier_eV": 0.426, "hole_barrier_eV": 1.697, "work_function_of_slab_underside_eV": 3.058, "vacuum_level_change_on_adding_sheet_eV": 0.927, "rigid_work_of_separation_J_per_m2": 1.039, "spacing_between_outer_planes_A": 2.684}, "cells": [{"contact_thickness": "6 planes", "contact_strains": [0.0098, -0.0381], "area_A2": 85.81, "weight": 0.5, "values": {"electron_barrier_eV": 0.416, "hole_barrier_eV": 1.707, "work_function_of_slab_underside_eV": 3.022, "vacuum_level_change_on_adding_sheet_eV": 0.953, "rigid_work_of_separation_J_per_m2": 1.024, "spacing_between_outer_planes_A": 2.684}, "largest_force_eV_per_A": 0.02, "structure_from_learned_potential": {"cell_A": [[4.064, 0.0, 0.0], [-0.0, 21.116, 0.0], [0.0, 0.0, 29.181]], "symbols": ["Ga", "Ga", "Te", "Te", "Ga", "Ga", "Te", "Te", "Ga", "Ga", "Te", "Te", "Ga", "Ga", "Te", "Te", "Ga", "Ga", "Te", "Te", "Ga", "Ga", "Te", "Te", "Ti", "Ti", "Ti", "Ti", "Ti", "Ti", "Ti", "N", "N", "N", "N", "N", "N", "N", "Ti", "Ti", "Ti", "Ti", "Ti", "Ti", "Ti", "N", "N", "N", "N", "N", "N", "N", "Ti", "Ti", "Ti", "Ti", "Ti", "Ti", "Ti", "N", "N", "N", "N", "N", "N", "N", "Ti", "Ti", "Ti", "Ti", "Ti", "Ti", "Ti", "N", "N", "N", "N", "N", "N", "N", "Ti", "Ti", "Ti", "Ti", "Ti", "Ti", "Ti", "N", "N", "N", "N", "N", "N", "N", "Ti", "Ti", "Ti", "Ti", "Ti", "Ti", "Ti", "N", "N", "N", "N", "N", "N", "N"], "positions_A": [[1.09, 0.415, 20.895], [1.187, 0.346, 18.459], [0.948, 2.754, 22.169], [0.793, 2.72, 17.22], [2.969, 3.949, 20.917], [2.875, 3.935, 18.486], [3.132, 6.293, 22.181], [3.286, 6.286, 17.215], [1.114, 7.472, 20.913], [1.194, 7.499, 18.477], [0.946, 9.821, 22.162], [0.801, 9.824, 17.148], [2.964, 10.982, 20.88], [2.894, 11.005, 18.436], [3.109, 13.328, 22.135], [3.267, 13.309, 17.066], [1.09, 14.488, 20.858], [1.165, 14.448, 18.408], [0.966, 16.83, 22.118], [0.831, 16.77, 17.069], [2.988, 18.005, 20.854], [2.918, 17.921, 18.408], [3.112, 20.338, 22.142], [3.271, 20.28, 17.147], [-0.022, -0.011, 14.371], [0.03, 3.011, 14.367], [-0.024, 6.034, 14.37], [0.024, 9.055, 14.376], [-0.012, 12.073, 14.385], [0.002, 15.082, 14.392], [0.015, 18.09, 14.382], [2.062, 18.11, 14.458], [1.987, 0.016, 14.452], [2.088, 3.019, 14.444], [1.983, 6.021, 14.446], [2.081, 9.03, 14.457], [2.005, 12.053, 14.461], [2.036, 15.082, 14.464], [2.03, 19.611, 13.088], [2.035, 1.51, 13.077], [2.034, 4.524, 13.075], [2.033, 7.539, 13.08], [2.036, 10.555, 13.09], [2.029, 13.575, 13.091], [2.038, 16.592, 13.09], [4.071, 16.591, 13.039], [4.061, 19.608, 13.037], [4.067, 1.509, 13.037], [4.066, 4.524, 13.038], [4.065, 7.538, 13.039], [4.068, 10.554, 13.04], [4.06, 13.574, 13.04], [4.064, 18.1, 11.526], [4.064, 0.0, 11.526], [4.064, 3.017, 11.526], [4.064, 6.033, 11.526], [4.064, 9.05, 11.526], [4.064, 12.066, 11.526], [4.064, 15.083, 11.526], [2.032, 15.083, 11.489], [2.032, 18.1, 11.489], [2.032, 0.0, 11.489], [2.032, 3.017, 11.489], [2.032, 6.033, 11.489], [2.032, 9.05, 11.489], [2.032, 12.066, 11.489], [2.032, 16.591, 9.97], [2.032, 19.608, 9.97], [2.032, 1.508, 9.97], [2.032, 4.525, 9.97], [2.032, 7.542, 9.97], [2.032, 10.558, 9.97], [2.032, 13.575, 9.97], [0.0, 13.575, 10.014], [0.0, 16.591, 10.014], [0.0, 19.608, 10.014], [0.0, 1.508, 10.014], [0.0, 4.525, 10.014], [0.0, 7.542, 10.014], [0.0, 10.558, 10.014], [4.064, 15.083, 8.43], [4.064, 18.1, 8.43], [4.064, 0.0, 8.43], [4.064, 3.017, 8.43], [4.064, 6.033, 8.43], [4.064, 9.05, 8.43], [4.064, 12.066, 8.43], [2.032, 12.066, 8.469], [2.032, 15.083, 8.469], [2.032, 18.1, 8.469], [2.032, 0.0, 8.469], [2.032, 3.017, 8.469], [2.032, 6.033, 8.469], [2.032, 9.05, 8.469], [2.032, 13.575, 7.173], [2.032, 16.591, 7.173], [2.032, 19.608, 7.173], [2.032, 1.508, 7.173], [2.032, 4.525, 7.173], [2.032, 7.542, 7.173], [2.032, 10.558, 7.173], [4.064, 10.558, 7.0], [4.064, 13.575, 7.0], [4.064, 16.591, 7.0], [4.064, 19.608, 7.0], [4.064, 1.508, 7.0], [4.064, 4.525, 7.0], [4.064, 7.542, 7.0]]}, "structure_after_dft": {"cell_A": [[4.064, 0.0, 0.0], [-0.0, 21.116, 0.0], [0.0, 0.0, 29.181]], "symbols": ["Ga", "Ga", "Te", "Te", "Ga", "Ga", "Te", "Te", "Ga", "Ga", "Te", "Te", "Ga", "Ga", "Te", "Te", "Ga", "Ga", "Te", "Te", "Ga", "Ga", "Te", "Te", "Ti", "Ti", "Ti", "Ti", "Ti", "Ti", "Ti", "N", "N", "N", "N", "N", "N", "N", "Ti", "Ti", "Ti", "Ti", "Ti", "Ti", "Ti", "N", "N", "N", "N", "N", "N", "N", "Ti", "Ti", "Ti", "Ti", "Ti", "Ti", "Ti", "N", "N", "N", "N", "N", "N", "N", "Ti", "Ti", "Ti", "Ti", "Ti", "Ti", "Ti", "N", "N", "N", "N", "N", "N", "N", "Ti", "Ti", "Ti", "Ti", "Ti", "Ti", "Ti", "N", "N", "N", "N", "N", "N", "N", "Ti", "Ti", "Ti", "Ti", "Ti", "Ti", "Ti", "N", "N", "N", "N", "N", "N", "N"], "positions_A": [[1.082, 0.377, 20.872], [1.228, 0.387, 18.428], [0.958, 2.713, 22.152], [0.777, 2.737, 17.21], [2.973, 3.903, 20.906], [2.847, 3.955, 18.467], [3.123, 6.254, 22.153], [3.313, 6.283, 17.21], [1.109, 7.428, 20.886], [1.244, 7.531, 18.441], [0.954, 9.789, 22.117], [0.706, 9.823, 17.1], [2.966, 10.93, 20.82], [2.782, 11.029, 18.368], [3.138, 13.307, 22.017], [3.316, 13.332, 17.015], [1.127, 14.478, 20.761], [1.226, 14.5, 18.308], [0.989, 16.795, 22.052], [0.768, 16.826, 17.026], [3.004, 17.989, 20.809], [2.854, 17.984, 18.358], [3.1, 20.303, 22.119], [3.3, 20.323, 17.124], [-0.024, -0.008, 14.409], [0.027, 3.01, 14.409], [-0.024, 6.034, 14.408], [0.018, 9.056, 14.405], [-0.014, 12.075, 14.412], [-0.002, 15.088, 14.423], [0.018, 18.096, 14.417], [2.058, 18.111, 14.458], [1.999, 0.011, 14.442], [2.068, 3.02, 14.433], [1.997, 6.027, 14.434], [2.061, 9.038, 14.444], [2.013, 12.058, 14.461], [2.028, 15.084, 14.469], [2.031, 19.601, 13.105], [2.032, 1.502, 13.105], [2.033, 4.523, 13.106], [2.03, 7.545, 13.106], [2.034, 10.566, 13.105], [2.026, 13.583, 13.105], [2.037, 16.59, 13.105], [4.071, 16.595, 13.056], [4.061, 19.612, 13.051], [4.065, 1.511, 13.049], [4.064, 4.524, 13.051], [4.061, 7.536, 13.049], [4.068, 10.554, 13.052], [4.056, 13.575, 13.057], [4.064, 18.1, 11.564], [4.064, 0.0, 11.564], [4.064, 3.017, 11.564], [4.064, 6.033, 11.564], [4.064, 9.05, 11.564], [4.064, 12.066, 11.564], [4.064, 15.083, 11.564], [2.032, 15.083, 11.504], [2.032, 18.1, 11.504], [2.032, 0.0, 11.504], [2.032, 3.017, 11.504], [2.032, 6.033, 11.504], [2.032, 9.05, 11.504], [2.032, 12.066, 11.504], [2.032, 16.591, 9.982], [2.032, 19.608, 9.982], [2.032, 1.508, 9.982], [2.032, 4.525, 9.982], [2.032, 7.542, 9.982], [2.032, 10.558, 9.982], [2.032, 13.575, 9.982], [0.0, 13.575, 10.028], [0.0, 16.591, 10.028], [0.0, 19.608, 10.028], [0.0, 1.508, 10.028], [0.0, 4.525, 10.028], [0.0, 7.542, 10.028], [0.0, 10.558, 10.028], [4.064, 15.083, 8.424], [4.064, 18.1, 8.424], [4.064, 0.0, 8.424], [4.064, 3.017, 8.424], [4.064, 6.033, 8.424], [4.064, 9.05, 8.424], [4.064, 12.066, 8.424], [2.032, 12.066, 8.495], [2.032, 15.083, 8.495], [2.032, 18.1, 8.495], [2.032, 0.0, 8.495], [2.032, 3.017, 8.495], [2.032, 6.033, 8.495], [2.032, 9.05, 8.495], [2.032, 13.575, 7.185], [2.032, 16.591, 7.185], [2.032, 19.608, 7.185], [2.032, 1.508, 7.185], [2.032, 4.525, 7.185], [2.032, 7.542, 7.185], [2.032, 10.558, 7.185], [4.064, 10.558, 7.026], [4.064, 13.575, 7.026], [4.064, 16.591, 7.026], [4.064, 19.608, 7.026], [4.064, 1.508, 7.026], [4.064, 4.525, 7.026], [4.064, 7.542, 7.026]]}}, {"contact_thickness": "7 planes", "contact_strains": [0.0098, -0.0381], "area_A2": 85.81, "weight": 0.5, "values": {"electron_barrier_eV": 0.435, "hole_barrier_eV": 1.687, "work_function_of_slab_underside_eV": 3.093, "vacuum_level_change_on_adding_sheet_eV": 0.901, "rigid_work_of_separation_J_per_m2": 1.053, "spacing_between_outer_planes_A": 2.683}, "largest_force_eV_per_A": 0.025, "structure_from_learned_potential": {"cell_A": [[4.064, 0.0, 0.0], [-0.0, 21.116, 0.0], [0.0, 0.0, 30.691]], "symbols": ["Ga", "Ga", "Te", "Te", "Ga", "Ga", "Te", "Te", "Ga", "Ga", "Te", "Te", "Ga", "Ga", "Te", "Te", "Ga", "Ga", "Te", "Te", "Ga", "Ga", "Te", "Te", "Ti", "Ti", "Ti", "Ti", "Ti", "Ti", "Ti", "N", "N", "N", "N", "N", "N", "N", "Ti", "Ti", "Ti", "Ti", "Ti", "Ti", "Ti", "N", "N", "N", "N", "N", "N", "N", "Ti", "Ti", "Ti", "Ti", "Ti", "Ti", "Ti", "N", "N", "N", "N", "N", "N", "N", "Ti", "Ti", "Ti", "Ti", "Ti", "Ti", "Ti", "N", "N", "N", "N", "N", "N", "N", "Ti", "Ti", "Ti", "Ti", "Ti", "Ti", "Ti", "N", "N", "N", "N", "N", "N", "N", "Ti", "Ti", "Ti", "Ti", "Ti", "Ti", "Ti", "N", "N", "N", "N", "N", "N", "N", "Ti", "Ti", "Ti", "Ti", "Ti", "Ti", "Ti", "N", "N", "N", "N", "N", "N", "N"], "positions_A": [[1.087, 0.405, 22.409], [1.184, 0.336, 19.972], [0.948, 2.745, 23.682], [0.795, 2.71, 18.733], [2.969, 3.939, 22.429], [2.876, 3.924, 19.998], [3.133, 6.283, 23.691], [3.286, 6.276, 18.73], [1.115, 7.462, 22.424], [1.195, 7.49, 19.99], [0.944, 9.81, 23.676], [0.802, 9.815, 18.664], [2.961, 10.973, 22.397], [2.894, 10.996, 19.952], [3.104, 13.319, 23.651], [3.264, 13.299, 18.58], [1.085, 14.477, 22.372], [1.16, 14.439, 19.921], [0.959, 16.821, 23.628], [0.824, 16.762, 18.582], [2.981, 17.997, 22.365], [2.91, 17.915, 19.919], [3.109, 20.328, 23.656], [3.269, 20.273, 18.658], [-0.022, -0.011, 15.886], [0.031, 3.01, 15.882], [-0.023, 6.034, 15.884], [0.025, 9.055, 15.89], [-0.012, 12.073, 15.898], [0.001, 15.082, 15.905], [0.013, 18.09, 15.896], [2.06, 18.11, 15.97], [1.987, 0.015, 15.965], [2.09, 3.019, 15.956], [1.984, 6.022, 15.96], [2.082, 9.031, 15.969], [2.004, 12.053, 15.973], [2.035, 15.081, 15.976], [2.03, 19.611, 14.592], [2.036, 1.51, 14.582], [2.035, 4.524, 14.579], [2.033, 7.538, 14.584], [2.036, 10.555, 14.593], [2.027, 13.575, 14.595], [2.038, 16.592, 14.594], [4.07, 16.591, 14.556], [4.06, 19.608, 14.554], [4.068, 1.509, 14.554], [4.066, 4.523, 14.555], [4.066, 7.538, 14.556], [4.068, 10.554, 14.556], [4.058, 13.573, 14.556], [4.064, 18.1, 13.045], [4.064, 0.0, 13.045], [4.064, 3.017, 13.045], [4.064, 6.033, 13.045], [4.064, 9.05, 13.045], [4.064, 12.066, 13.045], [4.064, 15.083, 13.045], [2.032, 15.083, 13.0], [2.032, 18.1, 13.0], [2.032, 0.0, 13.0], [2.032, 3.017, 13.0], [2.032, 6.033, 13.0], [2.032, 9.05, 13.0], [2.032, 12.066, 13.0], [2.032, 16.591, 11.504], [2.032, 19.608, 11.504], [2.032, 1.508, 11.504], [2.032, 4.525, 11.504], [2.032, 7.542, 11.504], [2.032, 10.558, 11.504], [2.032, 13.575, 11.504], [0.0, 13.575, 11.506], [0.0, 16.591, 11.506], [0.0, 19.608, 11.506], [0.0, 1.508, 11.506], [0.0, 4.525, 11.506], [0.0, 7.542, 11.506], [0.0, 10.558, 11.506], [4.064, 15.083, 9.969], [4.064, 18.1, 9.969], [4.064, 0.0, 9.969], [4.064, 3.017, 9.969], [4.064, 6.033, 9.969], [4.064, 9.05, 9.969], [4.064, 12.066, 9.969], [2.032, 12.066, 10.017], [2.032, 15.083, 10.017], [2.032, 18.1, 10.017], [2.032, 0.0, 10.017], [2.032, 3.017, 10.017], [2.032, 6.033, 10.017], [2.032, 9.05, 10.017], [2.032, 13.575, 8.436], [2.032, 16.591, 8.436], [2.032, 19.608, 8.436], [2.032, 1.508, 8.436], [2.032, 4.525, 8.436], [2.032, 7.542, 8.436], [2.032, 10.558, 8.436], [4.064, 10.558, 8.467], [4.064, 13.575, 8.467], [4.064, 16.591, 8.467], [4.064, 19.608, 8.467], [4.064, 1.508, 8.467], [4.064, 4.525, 8.467], [4.064, 7.542, 8.467], [0.0, 12.066, 7.173], [0.0, 15.083, 7.173], [0.0, 18.1, 7.173], [0.0, 0.0, 7.173], [0.0, 3.017, 7.173], [0.0, 6.033, 7.173], [0.0, 9.05, 7.173], [2.032, 9.05, 7.0], [2.032, 12.066, 7.0], [2.032, 15.083, 7.0], [2.032, 18.1, 7.0], [2.032, 0.0, 7.0], [2.032, 3.017, 7.0], [2.032, 6.033, 7.0]]}, "structure_after_dft": {"cell_A": [[4.064, 0.0, 0.0], [-0.0, 21.116, 0.0], [0.0, 0.0, 30.691]], "symbols": ["Ga", "Ga", "Te", "Te", "Ga", "Ga", "Te", "Te", "Ga", "Ga", "Te", "Te", "Ga", "Ga", "Te", "Te", "Ga", "Ga", "Te", "Te", "Ga", "Ga", "Te", "Te", "Ti", "Ti", "Ti", "Ti", "Ti", "Ti", "Ti", "N", "N", "N", "N", "N", "N", "N", "Ti", "Ti", "Ti", "Ti", "Ti", "Ti", "Ti", "N", "N", "N", "N", "N", "N", "N", "Ti", "Ti", "Ti", "Ti", "Ti", "Ti", "Ti", "N", "N", "N", "N", "N", "N", "N", "Ti", "Ti", "Ti", "Ti", "Ti", "Ti", "Ti", "N", "N", "N", "N", "N", "N", "N", "Ti", "Ti", "Ti", "Ti", "Ti", "Ti", "Ti", "N", "N", "N", "N", "N", "N", "N", "Ti", "Ti", "Ti", "Ti", "Ti", "Ti", "Ti", "N", "N", "N", "N", "N", "N", "N", "Ti", "Ti", "Ti", "Ti", "Ti", "Ti", "Ti", "N", "N", "N", "N", "N", "N", "N"], "positions_A": [[1.078, 0.371, 22.389], [1.226, 0.387, 19.944], [0.956, 2.702, 23.675], [0.774, 2.734, 18.72], [2.971, 3.891, 22.427], [2.845, 3.95, 19.985], [3.122, 6.242, 23.675], [3.313, 6.272, 18.719], [1.109, 7.41, 22.403], [1.242, 7.52, 19.955], [0.954, 9.775, 23.628], [0.696, 9.809, 18.608], [2.967, 10.911, 22.327], [2.769, 11.021, 19.874], [3.137, 13.293, 23.518], [3.332, 13.323, 18.515], [1.126, 14.465, 22.262], [1.242, 14.496, 19.807], [0.988, 16.782, 23.554], [0.759, 16.827, 18.528], [3.004, 17.982, 22.317], [2.845, 17.983, 19.865], [3.096, 20.292, 23.632], [3.298, 20.325, 18.633], [-0.022, -0.01, 15.925], [0.024, 3.009, 15.925], [-0.022, 6.033, 15.924], [0.015, 9.056, 15.92], [-0.011, 12.076, 15.926], [-0.003, 15.088, 15.938], [0.017, 18.095, 15.932], [2.058, 18.109, 15.956], [1.998, 0.009, 15.941], [2.069, 3.019, 15.932], [1.996, 6.027, 15.932], [2.06, 9.039, 15.941], [2.012, 12.059, 15.959], [2.028, 15.085, 15.968], [2.031, 19.599, 14.6], [2.031, 1.501, 14.602], [2.033, 4.522, 14.603], [2.03, 7.545, 14.602], [2.033, 10.568, 14.601], [2.027, 13.584, 14.597], [2.036, 16.588, 14.598], [4.07, 16.595, 14.571], [4.061, 19.612, 14.567], [4.065, 1.51, 14.567], [4.064, 4.524, 14.568], [4.061, 7.536, 14.566], [4.067, 10.554, 14.568], [4.057, 13.575, 14.572], [4.064, 18.1, 13.069], [4.064, 0.0, 13.069], [4.064, 3.017, 13.069], [4.064, 6.033, 13.069], [4.064, 9.05, 13.069], [4.064, 12.066, 13.069], [4.064, 15.083, 13.069], [2.032, 15.083, 13.007], [2.032, 18.1, 13.007], [2.032, 0.0, 13.007], [2.032, 3.017, 13.007], [2.032, 6.033, 13.007], [2.032, 9.05, 13.007], [2.032, 12.066, 13.007], [2.032, 16.591, 11.527], [2.032, 19.608, 11.527], [2.032, 1.508, 11.527], [2.032, 4.525, 11.527], [2.032, 7.542, 11.527], [2.032, 10.558, 11.527], [2.032, 13.575, 11.527], [0.0, 13.575, 11.521], [0.0, 16.591, 11.521], [0.0, 19.608, 11.521], [0.0, 1.508, 11.521], [0.0, 4.525, 11.521], [0.0, 7.542, 11.521], [0.0, 10.558, 11.521], [4.064, 15.083, 9.985], [4.064, 18.1, 9.985], [4.064, 0.0, 9.985], [4.064, 3.017, 9.985], [4.064, 6.033, 9.985], [4.064, 9.05, 9.985], [4.064, 12.066, 9.985], [2.032, 12.066, 10.036], [2.032, 15.083, 10.036], [2.032, 18.1, 10.036], [2.032, 0.0, 10.036], [2.032, 3.017, 10.036], [2.032, 6.033, 10.036], [2.032, 9.05, 10.036], [2.032, 13.575, 8.438], [2.032, 16.591, 8.438], [2.032, 19.608, 8.438], [2.032, 1.508, 8.438], [2.032, 4.525, 8.438], [2.032, 7.542, 8.438], [2.032, 10.558, 8.438], [4.064, 10.558, 8.492], [4.064, 13.575, 8.492], [4.064, 16.591, 8.492], [4.064, 19.608, 8.492], [4.064, 1.508, 8.492], [4.064, 4.525, 8.492], [4.064, 7.542, 8.492], [0.0, 12.066, 7.185], [0.0, 15.083, 7.185], [0.0, 18.1, 7.185], [0.0, 0.0, 7.185], [0.0, 3.017, 7.185], [0.0, 6.033, 7.185], [0.0, 9.05, 7.185], [2.032, 9.05, 7.03], [2.032, 12.066, 7.03], [2.032, 15.083, 7.03], [2.032, 18.1, 7.03], [2.032, 0.0, 7.03], [2.032, 3.017, 7.03], [2.032, 6.033, 7.03]]}}], "notes_on_the_results": {"notes": ["the sheet is chemically bound, by over 1 J/m², so mixed states may lie in its gap, and the barriers only say where the free sheet's edges would lie"]}, "run_times": ["starting structure from the learned potential PET-MAD, 2 runs (108 to 122 atoms): 60 to 116 s each on 16 vCPUs (AMD EPYC, Intel Xeon).", "r²SCAN+rVV10 relaxation in our DFT code, 2 runs (108 to 122 atoms): 304 to 408 s each on 60 vCPUs (AMD EPYC).", "r²SCAN+rVV10 single point in our DFT code, 2 runs (108 to 122 atoms): 291 to 307 s each on 60 vCPUs (AMD EPYC, Intel Xeon).", "r²SCAN+rVV10 single points on the whole and its two parts in our DFT code, 2 runs (108 to 122 atoms): 170 to 729 s each on 60 vCPUs (AMD EPYC, Intel Xeon)."]}